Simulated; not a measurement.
{"formula": "Ba3Pd2Zn3", "space_group": "Cmcm", "property": "Bader charges", "method": {"name": "r²SCAN, with Bader's analysis of the density", "program": "our DFT code", "known_error": "In our tests on over 100 crystals, our DFT code's and VASP's mean charges of an element differed by 0.01 e in the median, and by about 0.3 e at most, in perchlorates, where our DFT code's match a calculation with all the electrons."}, "notes": ["Sites are numbered by element in the order of the structure's list, and are given only where an element's atoms differ by 0.05 e or more.", "A Bader charge is not an oxidation state: in a salt it's usually smaller, and in an alloy it also counts how the atoms share the space.", "Our own script averages the atoms' charges, and gives any maximum of the density on a bond between two like atoms of a non-metal or metalloid to those atoms.", "Electrons between the atoms, as in an electride, count as an atom's unless the density has a maximum there."], "values": {"mean_charges_e": {"Ba": 1.11, "Pd": -1.09, "Zn": -0.38}, "charges_of_unlike_sites_e": {"Zn1": -0.7, "Zn2": -0.22}, "mean_basin_volumes_Å3": {"Ba": 30.1, "Pd": 27.5, "Zn": 25.2}}, "structure": {"cell": {"a": 4.453, "b": 11.946, "c": 16.611}, "sites": [["Ba", "4c", 0, 0.1458, 0.25], ["Ba", "8f", 0, 0.4388, 0.1022], ["Pd", "8f", 0, 0.269, 0.6091], ["Zn", "4c", 0, 0.8427, 0.25], ["Zn", "8f", 0, 0.1764, 0.0357]], "relaxed_in": "r²SCAN", "starting_structure": "a calculated one from the Alexandria database"}, "ground_state": {"method": "r²SCAN", "program": "our DFT code", "energy_above_hull_meV_per_atom": 22, "magnetic_order": "none"}, "run_times": {"this_property": ["Our DFT code, r²SCAN single point with Bader charges (16 atoms, 216 k-points): 27 s on 16 vCPUs (AMD EPYC)."]}}